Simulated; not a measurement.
{"series": "CH2CHC* → CH2* + CHC*, on the clean faces of conductors", "what_changes": "the face", "about": "These values are gathered from the members' own records, and the series may have further members that aren't given here. A pair of members is compared in the methods that have both. The methods disagree on it if two put it in opposite orders, each by more than any stated margin, and it's otherwise too close to tell if one is within that margin. Signs are counted likewise. A percentage is null where the mean size is within the margin. Agreement between methods doesn't show that they're right.", "quantities": [{"quantity": "the reaction's energy, in eV", "methods_and_checks": ["Plane-wave PAW DFT. rev-vdW-DF2 made the structures and vibrations, from starts that learned potentials proposed, and r²SCAN+rVV10, optB88-vdW and RPBE are single points on those structures. optB88-vdW is close kin to rev-vdW-DF2, so their agreement shows little, and RPBE has no dispersion, so it binds large fragments too weakly. A star marks what is adsorbed. Each fragment is alone in its cell on a clean face, where a film that grows is crowded and rough. Energies are electronic, with no zero-point energy unless they say so. Against 9 binding energies of H, O and small molecules on Ru, Rh and Ir, derived from measurements, the mean absolute error was 0.33 eV (29% of the mean size) in rev-vdW-DF2, 0.49 (43%) in r²SCAN+rVV10, 0.33 (29%) in optB88-vdW and 0.29 (25%) in RPBE. In rev-vdW-DF2, all of them were too strong. RPBE's error is mostly that of NH₃ and two alkanes, which it binds too weakly or not at all. In rev-vdW-DF2, 7 differences between them of over 0.2 eV (0.61 on average) were 25% off, and 100% had the right sign. So rev-vdW-DF2 missed our pass mark (0.2 eV and 25%, with differences under 50% off and 85% right in sign). Trends between faces are barely tested. No measured case had a halogen, a precursor or a large ligand, or was on Mo or a compound."], "members": [{"member": "CoSi(100)", "rev-vdW-DF2": 0.9, "r²SCAN+rVV10": 0.89, "optB88-vdW": 0.83, "RPBE": 0.67}, {"member": "PtSi(011)", "rev-vdW-DF2": 0.76, "r²SCAN+rVV10": 0.75, "optB88-vdW": 0.65, "RPBE": 0.62}], "agreement": {"margin": 0.05, "all methods but RPBE": {"on_each_member's_sign": {"agree": 2, "disagree": 0}, "on_each_pair's_order": {"agree": 1, "disagree": 0}}, "all methods": {"on_each_member's_sign": {"agree": 2, "disagree": 0}, "on_each_pair's_order": {"agree": 0, "disagree": 0, "too_close_to_tell": 1}}, "r²SCAN+rVV10 against rev-vdW-DF2": {"on_each_member's_sign": {"agree": 2, "disagree": 0}, "on_each_pair's_order": {"agree": 1, "disagree": 0}, "mean_difference": -0.01, "mean_absolute_difference_as_percent_of_the_mean_size": 1.2, "mean_absolute_difference_in_changes_between_members_as_percent_of_their_mean_size": 0.0}, "optB88-vdW against rev-vdW-DF2": {"on_each_member's_sign": {"agree": 2, "disagree": 0}, "on_each_pair's_order": {"agree": 1, "disagree": 0}, "mean_difference": -0.09, "mean_absolute_difference_as_percent_of_the_mean_size": 10.8, "mean_absolute_difference_in_changes_between_members_as_percent_of_their_mean_size": 28.6}, "RPBE against rev-vdW-DF2": {"on_each_member's_sign": {"agree": 2, "disagree": 0}, "on_each_pair's_order": {"agree": 0, "disagree": 0, "too_close_to_tell": 1}, "mean_difference": -0.185, "mean_absolute_difference_as_percent_of_the_mean_size": 22.3, "mean_absolute_difference_in_changes_between_members_as_percent_of_their_mean_size": 64.3}}}, {"quantity": "the barrier, as the rise from the reactants to the highest of them, the top and the products, in eV", "methods_and_checks": ["Plane-wave PAW DFT. rev-vdW-DF2 made the structures and vibrations, from starts that learned potentials proposed, and r²SCAN+rVV10, optB88-vdW and RPBE are single points on those structures. optB88-vdW is close kin to rev-vdW-DF2, so their agreement shows little, and RPBE has no dispersion, so it binds large fragments too weakly. A star marks what is adsorbed. Each fragment is alone in its cell on a clean face, where a film that grows is crowded and rough. Energies are electronic, with no zero-point energy unless they say so. Against 15 barriers of small molecules on Ru, Rh, Ir and NiAl, derived from measurements (three are those of functionals that match molecular beams, one of them RPBE), the mean absolute error was 0.41 eV (46% of the mean size) in rev-vdW-DF2, 0.50 (55%) in r²SCAN+rVV10, 0.35 (39%) in optB88-vdW and 0.16 (18%) in RPBE. On average rev-vdW-DF2 put the 7 from the gas 0.56 eV (77%) too low, the 5 splittings on the surface 0.29 eV (31%) too low and the 3 recombinations 0.28 eV (22%) too high. In rev-vdW-DF2, 29 differences between them of over 0.2 eV (0.87 on average) were 58% off, and 86% had the right sign. So rev-vdW-DF2 missed our pass mark (0.2 eV and 25%, with differences under 50% off and 85% right in sign). RPBE met it. Trends between faces are barely tested. No measured case had a halogen, a precursor or a large ligand, or was on Mo or a silicide."], "members": [{"member": "CoSi(100)", "rev-vdW-DF2": 1.49, "r²SCAN+rVV10": 1.48, "optB88-vdW": 1.53, "RPBE": 1.53}, {"member": "PtSi(011)", "rev-vdW-DF2": 1.56, "r²SCAN+rVV10": 1.6, "optB88-vdW": 1.42, "RPBE": 1.44}], "agreement": {"margin": 0.05, "all methods but RPBE": {"on_each_member's_sign": {"agree": 2, "disagree": 0}, "on_each_pair's_order": {"agree": 0, "disagree": 1}}, "all methods": {"on_each_member's_sign": {"agree": 2, "disagree": 0}, "on_each_pair's_order": {"agree": 0, "disagree": 1}}, "r²SCAN+rVV10 against rev-vdW-DF2": {"on_each_member's_sign": {"agree": 2, "disagree": 0}, "on_each_pair's_order": {"agree": 1, "disagree": 0}, "mean_difference": 0.015, "mean_absolute_difference_as_percent_of_the_mean_size": 1.6, "mean_absolute_difference_in_changes_between_members_as_percent_of_their_mean_size": 71.4}, "optB88-vdW against rev-vdW-DF2": {"on_each_member's_sign": {"agree": 2, "disagree": 0}, "on_each_pair's_order": {"agree": 0, "disagree": 1}, "mean_difference": -0.05, "mean_absolute_difference_as_percent_of_the_mean_size": 5.9, "mean_absolute_difference_in_changes_between_members_as_percent_of_their_mean_size": 257.1}, "RPBE against rev-vdW-DF2": {"on_each_member's_sign": {"agree": 2, "disagree": 0}, "on_each_pair's_order": {"agree": 0, "disagree": 1}, "mean_difference": -0.04, "mean_absolute_difference_as_percent_of_the_mean_size": 5.2, "mean_absolute_difference_in_changes_between_members_as_percent_of_their_mean_size": 228.6}}}]}